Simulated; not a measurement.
{"formula": "SrCoTaO5", "space_group": "C2/c", "property": "magnetic ground state among collinear orders", "method": {"name": "r²SCAN+U (U = 2.3 eV on Co)", "program": "dft", "known_error": "On oxides and halides with a U in our tests, it told rightly whether a magnet has a net moment or is an antiferromagnet in 158 of 184, missed measured ordered moments by 0.3 μB on average, and gave an order to 10 of 11 that really have none. Its competing phases and elements may have used any of our builds. Put on one zero, their energies agreed within 0.13 meV per atom in nine of ten, but about one magnetic run in fifty ended in another state."}, "notes": ["The moments are spins alone, and a site's is that within a sphere whose radius is about 0.4 of its atom's shortest bond.", "A label such as O2 counts that element's sites, in the structure's order.", "The values with spin–orbit coupling rest on a further run, with no atom moved and the spins started along c. All the others leave it out.", "In our tests on oxides, the gap in r²SCAN with a U missed measured ones by 0.5 eV on average, and was about as often too wide as too narrow."], "caution": "Some of these results are doubtful; see the notes after them.", "structure": {"cell": {"a": 6.72, "b": 9.374, "c": 7.455, "beta": 112.1}, "sites": [["Sr", "4e", 0, 0.3294, 0.25], ["Co", "4e", 0, 0.6808, 0.25], ["Ta", "4a", 0, 0, 0], ["O", "4e", 0, 0.0636, 0.25], ["O", "8f", 0.09, 0.1974, 0.5977], ["O", "8f", 0.1918, 0.4459, 0.9189]], "relaxed_in": "r²SCAN+U (U = 2.3 eV on Co)", "starting_structure": "a calculated one from the Alexandria database"}, "values": {"magnetic_order": "antiferromagnetic", "kind_of_order_is_decided_in_this_method": true, "net_moment_μB_per_formula_unit": 0.0, "site_moments_μB": {"Co": [2.85, -2.85], "O2": [0.15, -0.15], "O3": [0.17, -0.17]}, "with_spin_orbit": {"sizes_of_spin_moments_μB": {"Co": 2.85, "O": {"from": 0.0, "to": 0.17}}}, "without_it_on_the_same_k_points": {"sizes_of_spin_moments_μB": {"Co": 2.85, "O": {"from": 0.0, "to": 0.17}}}, "list_of_orders": [{"order": "the ground state's order (spins opposed in none of the Co–Co pairs at 4.18 Å and all at 5.04 Å)", "energy_meV_per_magnetic_atom": -19.4}, {"order": "spins opposed in half of the Co–Co pairs at 4.18 Å and none at 5.04 Å", "energy_meV_per_magnetic_atom": -15.4}, {"order": "spins opposed in half of the Co–Co pairs at 4.18 Å and half at 5.04 Å", "energy_meV_per_magnetic_atom": -14.3}, {"order": "spins opposed in all of the Co–Co pairs at 4.18 Å and all at 5.04 Å", "energy_meV_per_magnetic_atom": -11.7}, {"order": "parallel spins", "energy_meV_per_magnetic_atom": 0}]}, "ground_state": {"method": "r²SCAN+U", "program": "dft", "energy_above_hull_meV_per_atom": 70}, "notes_on_the_results": {"notes": ["By their coarse meshes of k-points, the list's energies can be several meV off.", "In a separate calculation of its elastic constants at 0 K, a strain lowered the structure's energy, so it came out mechanically unstable. These values are for it undistorted.", "Spins are parallel out to 4.18 Å, and opposed in all of the Co–Co pairs at 5.04 Å and in all at 5.77 Å. The spins form alternating (1 0 −1) layers, 2.9 Å apart.", "This is the lowest state found from 11 collinear starts. The list's distances and energies, per Co, are from rougher runs with fewer k-points, on the structure relaxed from parallel spins. With the full k-points, and relaxed only where that promised a gain, this state lies 19.3 meV per Co below parallel spins. Relaxing this order promised next to no gain, so its structure is the one to which the parallel start relaxed. The list leaves out further states, from −10.3 up.", "The electrons with a U may settle in several states, and this is the lowest that a search found in this cell."]}}